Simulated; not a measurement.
{"formula": "TiO2", "space_group": "Pbcn", "property": "point defect", "of": {"defect": "O vacancy"}, "method": {"name": "HSE06 supercell at one k-point, with the atoms held where r²SCAN left them after a search in PBEsol, and corrected for its size", "program": "VASP 6.6.1, with our DFT code for the band gap and the permittivities, and pydefect 0.10.1 for the correction", "known_error": "Seven anion vacancies' levels were 0.5 eV from measured ones on average."}, "notes": ["Charges from +2 to 0 were calculated, in a supercell of 96 atoms whose images lie 10.6 Å apart. There, at one mean-value k-point, away from Γ, VASP relaxed five defect structures with PBEsol, and then, with r²SCAN, the best at each charge that the defect held. A relaxation stops, often at its first step in the second functional, once it is predicted to gain under 4 meV more in the first or 8 meV in the second, and that gain is counted. One that runs out of steps may have up to 50 meV left. The size correction (after Kumagai and Oba) uses a static permittivity of 31 to 88 by axis.", "In such a compound of Ti, HSE06's gap may be too wide as well as too narrow, and the levels' depths err with it.", "The remaining notes are on the crystal's structure and ground state.", "A real form can lie above another if it is made at high pressure or temperature. DFT can also misrank two forms, as r²SCAN puts rutile above anatase, and hcp Co above bcc.", "In a wide-gap oxide of Ti, V, Nb, Ta, Mo or W, the gap in r²SCAN is typically 0 to 15% below the measured edge of absorption, by our tests."], "caution": "Some of these results are doubtful; see the notes after them.", "values": {"host_band_gap_eV": 4.19, "stable_charges": [2, 1, 0], "further_charges_may_be_stable": true, "transition_levels": [{"charges": "+2/+1", "above_valence_band_eV": 3.57, "below_conduction_band_eV": 0.63}, {"charges": "+1/0", "above_valence_band_eV": null, "below_conduction_band_eV": null}]}, "structure": {"cell": {"a": 4.545, "b": 5.513, "c": 4.894}, "sites": [["Ti", "4c", 0, 0.1757, 0.25], ["O", "8d", 0.2289, 0.1182, 0.5808]], "relaxed_in": "r²SCAN", "starting_structure": "a measured one from the Crystallography Open Database"}, "ground_state": {"method": "r²SCAN", "program": "our DFT code", "energy_above_hull_meV_per_atom": 8, "magnetic_order": "none"}, "notes_on_the_results": {"notes": ["VASP then ran HSE06 on two of the defect's structures and on the perfect cell, with the atoms held. Those are the states that were stable in r²SCAN or might become so, and the hybrid hasn't tested any other charge. The valence-band top is the perfect cell's highest level, moved by r²SCAN's step from its k-point to the true top, and the gap of 4.2 eV is HSE06's by our DFT code.", "As the Fermi level rises through the gap, the defect's charge goes from +2 to +1, then 0. (+2/+1) lies 3.57 eV above the valence-band top and 0.63 eV below the conduction-band bottom. (+1/0) isn't settled: at a charge of 0, a further electron may well be held like the one before it, but this method can't show by how much. It isn't known whether the defect can turn negative.", "Counting from the valence-band top, the study from r²SCAN's energies, in the same gap, has (+2/+1) at 3.70 eV; (+1/0) not settled. That study's energy at a charge of +1 isn't plain r²SCAN's, whose self-interaction tends to spread a carrier. The trapped electron's energy is taken from its orbital, as calculated in the same structure without that carrier.", "At a charge of +2, its 3 nearest Ti (at first 1.87 to 2.10 Å away) move by 0.2 to 0.4 Å outwards. At a charge of +1, with one unpaired electron and 68% of the atoms' spin on one Ti, its 3 nearest Ti (at first 1.87 to 2.10 Å away) move by 0.2 to 0.4 Å outwards.", "With self-interaction taken out, the study in r²SCAN traps an electron 0.49 eV from the conduction-band bottom, at a charge of +1. Methods can differ by half an eV or more on such a carrier, even on one structure.", "The remaining notes are on the crystal's structure and ground state.", "The crystal lies 8 meV per atom above another structure of this formula, a measured one (COD 7206075) in space group I4_1/amd."]}, "run_times": {"this_property": ["Our DFT code, r²SCAN single point (12 atoms, 72 k-points): 7 s on 4 vCPUs (AMD EPYC).", "Our DFT code, HSE06 single point with band energies (12 atoms, 54 k-points, bands at 4 k-points): 35 s on 16 vCPUs (AMD EPYC).", "Our DFT code, r²SCAN single point with band energies (12 atoms, 192 k-points, bands at 4 k-points): 8 s on 4 vCPUs (AMD EPYC).", "Our DFT code, r²SCAN DFPT Γ-point phonons, permittivity and Born charges with their ground state (12 atoms, 72 k-points, further k-points of its own for the field's response): 19 s on 16 vCPUs (AMD EPYC).", "pydefect, finite-size charge corrections, 12 runs: 2 to 5 s each on 4 vCPUs (AMD EPYC), summing to 34 s.", "Its runs, timed or not, include those on the perfect crystal, and the semilocal search for the defect's structures."]}}